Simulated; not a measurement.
{"formula": "KNdPdO3", "space_group": "C2/m", "property": "Bader charges", "method": {"name": "r²SCAN, with Bader's analysis of the density", "program": "our DFT code", "known_error": "In our tests on ten compounds of lanthanides with 4f in the core, our DFT code's charge on the lanthanide was 0.03 to 0.08 e higher than VASP's, and no other element's differed by more."}, "notes": ["Sites are numbered by element in the order of the structure's list, and are given only where an element's atoms differ by 0.05 e or more.", "A Bader charge is not an oxidation state: in a salt it's usually smaller, and in an alloy it also counts how the atoms share the space.", "Our own script averages the atoms' charges, and gives any maximum of the density on a bond between two like atoms of a non-metal or metalloid to those atoms.", "The remaining notes are on the crystal's structure and ground state.", "Nd is calculated as trivalent, with its 4f electrons held in the core, so their moment and levels are left out. Its PAW file is pslibrary's, regenerated with an added f projector that was set by agreement with VASP."], "caution": "The crystal's structure or ground state is in some doubt; see the notes after the results.", "structure": {"cell": {"a": 13.262, "b": 3.95, "c": 7.407, "beta": 105.07}, "sites": [["K", "4i", 0.1428, 0, 0.0648], ["Nd", "4i", 0.1495, 0, 0.5794], ["Pd", "4i", 0.4937, 0, 0.7268], ["O", "4i", 0.0063, 0, 0.3051], ["O", "4i", 0.3322, 0, 0.6346], ["O", "4i", 0.348, 0, 0.2188]], "relaxed_in": "r²SCAN", "starting_structure": "a measured one from the Crystallography Open Database"}, "values": {"mean_charges_e": {"K": 0.82, "Nd": 2.16, "Pd": 0.75, "O": -1.24}, "charges_of_unlike_sites_e": {"O1": -1.17, "O2": -1.3, "O3": -1.25}, "mean_basin_volumes_Å3": {"K": 18.6, "Nd": 16.5, "Pd": 17.2, "O": 13.8}}, "ground_state": {"method": "r²SCAN", "program": "our DFT code", "energy_above_hull_meV_per_atom": 0, "magnetic_order_without_4f_moments": "none"}, "notes_on_the_results": {"notes": ["The remaining notes are on the crystal's structure and ground state.", "In our tests on compounds of Rh, Ir, Pd, Pt or Au with oxygen or a halogen, so narrow a gap in r²SCAN was typically 45 to 65% narrower than HSE06's, which may itself be too wide."]}, "run_times": {"this_property": ["Our DFT code, r²SCAN single point with Bader charges (12 atoms, 225 k-points): 30 s on 4 vCPUs (AMD EPYC)."]}}